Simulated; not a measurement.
{"formula": "BaRuO3", "space_group": "Pm-3m", "property": "band gap", "method": {"name": "HSE06, without phonons or spin–orbit coupling", "program": "dft", "known_error": "In our tests HSE06 left no gap in two magnets that are measured to have one of about 1 eV or more."}, "notes": ["The calculation keeps the crystal's symmetry, so it could miss a gap that needs orbitals or charges to order, or atoms to pair.", "Spin–orbit coupling, which is left out, can open a gap in a partly filled 4d or 5d shell.", "The remaining notes are on the crystal's structure and ground state.", "Without a U, r²SCAN can turn an insulating oxide or halide with moments into a metal.", "r²SCAN can give a metal moments that are too large, or that the real one lacks, and can choose the wrong order."], "caution": "The crystal's structure or ground state is in some doubt; see the notes after the results.", "values": {"band_gap_eV": 0.0}, "structure": {"cell": {"a": 4.014}, "sites": [["Ba", "1a", 0, 0, 0], ["Ru", "1b", 0.5, 0.5, 0.5], ["O", "3c", 0, 0.5, 0.5]], "relaxed_in": "r²SCAN", "starting_structure": "a calculated one from the Materials Project"}, "ground_state": {"method": "r²SCAN", "program": "dft", "energy_above_hull_meV_per_atom": 31, "band_gap_eV": 0.0, "magnetic_order": "ferromagnetic"}, "notes_on_the_results": {"notes": ["It isn't counted as a half-metal in HSE06: the majority spin has a gap of 1.08 eV, but the Fermi level lies at or beyond its upper edge.", "The remaining notes are on the crystal's structure and ground state.", "The crystal lies 31 meV per atom above another structure of this formula, one from the Materials Project in space group P6_3/mmc.", "The ground state leaves out spin–orbit coupling, which is strong on Ru, and can change or remove the moments, and with them the order and any gap."]}, "run_times": {"this_property": ["HSE06 single point with band energies, 2 runs (5 atoms, 256 k-points, bands at 1 k-point, spin-polarised): 12 to 19 s each on 16 vCPUs (AMD EPYC).", "PBEsol+U single point, 3 runs (5 atoms, 54 k-points, spin-polarised): 5 to 6 s each on 4 vCPUs (AMD EPYC), summing to 16 s.", "PBEsol+U search for the lowest filling of the orbitals (5 atoms, 54 k-points, spin-polarised, light settings): 14 s on 4 vCPUs (AMD EPYC).", "PBEsol+U single point (5 atoms, 54 k-points, spin-polarised): 11 s on 4 vCPUs (AMD EPYC).", "Together these used 11 vCPU-minutes."]}}